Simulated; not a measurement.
{"formula": "V3Zn3C", "space_group": "Fd-3m", "property": "electric field gradients and quadrupole couplings", "method": {"name": "r²SCAN", "program": "dft", "known_error": "In our tests on 74 crystals, 83 quadrupole couplings of various elements lay typically 10% from the measured ones, and within 25% four times in five, though small ones can be far off."}, "notes": ["The gradients are for atoms at rest. Vzz is the tensor's principal value of largest size. A coupling is the size of eQVzz/h, for the isotope's tabulated quadrupole moment Q (Stone, IAEA, INDC(NDS)-0833, 2021). A site's number counts its element's sites in the structure's order."], "caution": "Some of these results are doubtful; see the notes after them.", "structure": {"origin_choice": 2, "cell": {"a": 11.089}, "sites": [["V", "48f", 0.449, 0.125, 0.125], ["Zn", "16c", 0, 0, 0], ["Zn", "32e", 0.2103, 0.2103, 0.2103], ["C", "16d", 0.5, 0.5, 0.5]], "relaxed_in": "r²SCAN", "starting_structure": "a calculated one from the Alexandria database"}, "values": {"sites": {"V": {"Vzz_1e21_V_per_m2": -6.67, "asymmetry": 0.0, "Vzz_axis": "along ⟨110⟩", "isotope": "51V", "quadrupole_coupling_size_MHz": 8.39, "highest_NQR_line_MHz": 1.8}, "Zn1": {"Vzz_1e21_V_per_m2": -0.16, "asymmetry": 0.0, "isotope": "67Zn", "quadrupole_coupling_size_MHz": 0.461, "highest_NQR_line_MHz": 0.138}, "Zn2": {"Vzz_1e21_V_per_m2": -1.1, "asymmetry": 0.0, "isotope": "67Zn", "quadrupole_coupling_size_MHz": 3.26, "highest_NQR_line_MHz": 0.977}, "C": {"Vzz_1e21_V_per_m2": -0.35, "asymmetry": 0.0}}}, "ground_state": {"method": "r²SCAN", "program": "dft", "energy_above_hull_meV_per_atom": 3, "magnetic_order": "none"}, "notes_on_the_results": {"notes": ["Among the atoms of V, Vzz lies along 6 different directions.", "By Löwdin's projections, V's d orbitals hold 4.04 electrons, and dxy + dx²−y² − (dxz + dyz)/2 − dz² is +0.04, with z along the axis of Vzz. These counts move charge from anions to cations, so they compare only between sites with like neighbours, and to about 0.03 electron. A positive imbalance makes Vzz more positive, but uneven p orbitals, which aren't counted, often outweigh it.", "At Zn1, Zn2 and C, a coarser mesh of k-points may change the gradient by up to a quarter, or by 0.04 × 10²¹ V/m² where it is small."]}, "run_times": {"this_property": ["r²SCAN single point with electric field gradients (28 atoms, 7×7×7 k-mesh): 15 s on 16 vCPUs (Intel Xeon).", "r²SCAN single point with electric field gradients (28 atoms, 6×6×6 k-mesh): 36 s on 4 vCPUs (Intel Xeon).", "r²SCAN single point (28 atoms, 7×7×7 k-mesh): 34 s on 16 vCPUs (Intel Xeon).", "Together these used 15 vCPU-minutes."]}}